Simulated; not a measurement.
{"formula": "NaCaTiTaO6", "space_group": "Pc", "property": "relaxed structure and formation energy", "method": {"name": "r²SCAN", "program": "dft", "known_error": "On oxides and halides in our tests, it missed measured formation enthalpies by 0.07 eV per atom and volumes by 1% on average. Its competing phases and elements may have used any of our builds. Put on one zero, their energies agreed within 0.13 meV per atom in nine of ten, but about one magnetic run in fifty ended in another state."}, "notes": ["A learned potential took the relaxation's first steps, and DFT finished it. No distortion of lower symmetry was looked for, except any that an order of spins or orbitals brings, so the crystal may be unstable against one.", "The values with spin–orbit coupling rest on a further run, with no atom moved. All the others leave it out.", "The hull is built from a list of measured and predicted phases of these elements, in the same method. Most of those were relaxed by a learned potential and then loosely by DFT, which in a few left the potential's cell as it was.", "In our tests the cohesive energies of 22 transition metals missed by 0.4 eV per atom on average, and a compound carries its elements' errors in proportion.", "A label such as O1 counts that element's sites, in the structure's order.", "Our list of phases has no other structure of this formula, so none was compared.", "The relaxed crystal is itself among the listed phases, one from the Materials Project.", "The gap in r²SCAN is typically 20 to 30% too narrow, by our tests."], "structure": {"cell": {"a": 5.402, "b": 5.497, "c": 9.395, "beta": 125.01}, "sites": [["Na", "2a", 0, 0.2262, 0], ["Ca", "2a", 0.486, 0.2976, 0.4994], ["Ti", "2a", 0.2407, 0.2459, 0.7516], ["Ta", "2a", 0.7408, 0.2416, 0.2488], ["O", "2a", 0.0045, 0.4649, 0.7866], ["O", "2a", 0.0888, 0.0411, 0.2916], ["O", "2a", 0.4287, 0.4638, 0.2143], ["O", "2a", 0.5036, 0.0471, 0.7085], ["O", "2a", 0.569, 0.2682, 0.9986], ["O", "2a", 0.9222, 0.2327, 0.5016]], "relaxed_in": "r²SCAN", "before_relaxation": {"source": "a calculated one from the Materials Project", "space_group": "Pc", "cell": {"a": 5.456, "b": 5.551, "c": 9.475, "beta": 125.09}, "sites": [["Na", "2a", 0, 0.2261, 0], ["Ca", "2a", 0.4827, 0.295, 0.4999], ["Ti", "2a", 0.2422, 0.245, 0.753], ["Ta", "2a", 0.7398, 0.244, 0.2502], ["O", "2a", 0.0065, 0.4699, 0.7878], ["O", "2a", 0.0826, 0.0377, 0.2931], ["O", "2a", 0.4264, 0.469, 0.2109], ["O", "2a", 0.493, 0.0427, 0.7056], ["O", "2a", 0.5684, 0.2677, 0.998], ["O", "2a", 0.9136, 0.2333, 0.5008]]}}, "values": {"formation_energy_eV_per_atom": -3.161, "energy_above_hull_meV_per_atom": 12, "cohesive_energy_eV_per_atom": 6.45, "band_gap_eV": 2.98, "gap_is_direct": false, "least_direct_gap_eV": 3.01, "density_g_per_cm3": 5.64, "volume_Å3_per_atom": 11.43, "magnetic_order": "none", "formation_energy_with_spin_orbit_eV_per_atom": -3.16, "band_gap_with_spin_orbit_eV": 2.95, "least_direct_gap_with_spin_orbit_eV": 2.98, "dimensions_of_bonding": 3, "is_polar": true, "nearest_neighbours_Å": {"Ti–O": 1.91, "Ta–O": 1.94, "Na–O": 2.33, "Ca–O": 2.36}, "neighbours": {"Na": "12 O at 2.33 to 3.18 Å", "Ca": "8 O at 2.36 to 2.70 Å [2 more O at 3.08 to 3.14 Å]", "Ti": "6 O at 1.91 to 2.03 Å [TiO₆ octahedron, angles 85 to 95°]", "Ta": "6 O at 1.94 to 2.04 Å [TaO₆ octahedron, angles 85 to 94°]", "O1 and O3": "1 Ti at 1.92 to 2.03 Å, 1 Ta at 1.95 to 2.04 Å (Ti–O–Ta 159°), 1 Na at 2.40 to 2.41 Å and 2 Ca at 2.55 to 2.70 Å", "O2 and O4": "1 Ti at 1.91 to 2.01 Å, 1 Ta at 1.94 to 2.01 Å (Ti–O–Ta 150 to 151°), 1 Ca at 2.36 to 2.37 Å and 2 Na at 2.69 to 2.72 Å", "O5": "1 Ti at 1.96 Å, 1 Ta at 1.98 Å (Ti–O–Ta 153°), 1 Na at 2.33 Å and 1 Ca at 2.43 Å", "O6": "1 Ti at 1.96 Å, 1 Ta at 1.98 Å (Ti–O–Ta 158°), 1 Ca at 2.37 Å and 2 Na at 2.56 and 3.01 Å"}, "shortest_distances_of_other_pairs_Å": {"Ca–Ti": 3.15, "Ca–Ta": 3.18, "Na–Ta": 3.22, "Na–Ti": 3.24, "Na–Ca": 3.71, "Ti–Ta": 3.79}, "lowest_mixture_of_other_formulas": [{"formula": "CaTiO3", "space_group": "Pnma", "share_of_atoms": 0.5, "formation_energy_eV_per_atom": -3.447, "structure_is_from": "the Materials Project"}, {"formula": "NaTaO3", "space_group": "Pnma", "share_of_atoms": 0.5, "formation_energy_eV_per_atom": -2.898, "structure_is_from": "the Materials Project"}], "energy_above_that_mixture_meV_per_atom": 12}, "notes_on_the_results": {"notes": ["Through its 12 O, Na shares faces with 4 Ca, 4 Ti and 4 Ta, an edge with 1 Ca, and corners with 12 Na and 1 Ca. Through its 8 O, Ca shares faces with 4 Na, 1 Ti and 1 Ta, edges with 1 Na, 2 Ti and 2 Ta, and corners with 1 Na, 4 Ca, 1 Ti and 1 Ta. Through its 6 O, Ti shares faces with 4 Na and 1 Ca, edges with 2 Ca, and corners with 1 Ca and 6 Ta. Through its 6 O, Ta shares faces with 4 Na and 1 Ca, edges with 2 Ca, and corners with 1 Ca and 6 Ti.", "The formation energy is relative to bcc Na, fcc Ca, ω-Ti (lower in r²SCAN than its usual form), bcc Ta and O₂ molecules.", "No moments survive from a start with parallel spins.", "The band gap is indirect, from a point near k = (0.01, 0, 0.22) to Γ. At their nearest, the two edges' k-points lie 0.18 Å⁻¹ apart. The least direct gap lies at Γ. Here k is in the reciprocal axes of the conventional cell."]}, "run_times": {"relaxation_and_ground_state": ["The learned potential PET-MAD, first guess at the structure, which DFT may not use (20 atoms): 15 s on 4 vCPUs (Intel Xeon).", "r²SCAN single point (20 atoms, 36 k-points, spin-polarised): 3 s on one H100 GPU.", "r²SCAN single point, 2 runs (20 atoms): 15 s (36 k-points) and 37 s (200 k-points) on 4 vCPUs (Intel Xeon 6975P-C).", "r²SCAN relaxation (20 atoms, 36 k-points, 5 steps): 16 s on 4 vCPUs (AMD EPYC 9R45).", "r²SCAN single point with band energies, 2 runs (20 atoms, 36 k-points): 32 s (bands at 96 k-points) and 45 s (bands at 62 k-points) on 4 vCPUs.", "r²SCAN+SOC single point with band energies (20 atoms, 36 k-points, bands at 14 k-points): 3 s on one H100 GPU.", "Together these used 11 vCPU-minutes and 6 s of an H100."]}}